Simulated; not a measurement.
{"formula": "C30H30N6O4", "space_group": "P-1", "property": "refractive index and optical absorption", "method": {"name": "r²SCAN+rVV10 by independent particles, moved to HSE06's gap, without excitons, local fields, phonons or spin–orbit coupling", "program": "dft", "known_error": "In our tests on three crystals of molecules or rare-gas atoms the refractive index was 6 to 9% too high, partly because their relaxed cells are denser than the measured ones."}, "notes": ["Local fields, which are strong in a molecule or a molecular ion, would lower the index most along its bonds, and can halve the birefringence, though they hardly changed a carbonate's.", "The onsets rest on HSE06's gap, which is too narrow in such crystals, and leave out excitons, which lower a real edge and so take back much of that error, or reverse it. In our two tests, that gap lay 0.3 and 0.4 eV above the measured edge of absorption.", "Coordinates of k are in the reciprocal axes of the conventional cell."], "caution": "Some of these results are doubtful; see the notes after them.", "values": {"refractive_index_at_long_wavelengths": 2.51, "electronic_permittivity": 6.54, "refractive_index_at_589_nm": 1.21, "refractive_index_at_589_nm_by_polarisation": {"at 15° from c": 0.3, "at 18° from a": 1.25, "at 35° from b": 2.07}, "birefringence_at_long_wavelengths": 1.09, "birefringence_at_589_nm": 1.77, "abbe_number": null, "onset_of_direct_absorption_at_1_per_μm_eV": 0.54, "onset_above_band_gap_eV": 0.09, "onset_of_direct_absorption_at_10_per_μm_eV": 0.6, "direct_absorption_at_589_nm_per_μm": 13, "efficiency_of_an_ideal_solar_cell_0.5_μm_thick_by_direct_absorption_percent": 6.6}, "structure": {"cell": {"a": 6.784, "b": 7.809, "c": 12.183, "alpha": 89.71, "beta": 83.68, "gamma": 74.69}, "sites": [["C", "2i", 0.0174, 0.0101, 0.4418], ["C", "2i", 0.032, 0.6349, 0.8865], ["C", "2i", 0.0446, 0.8142, 0.6021], ["C", "2i", 0.0773, 0.6198, 0.7622], ["C", "2i", 0.1116, 0.8603, 0.3723], ["C", "2i", 0.1357, 0.6694, 0.5298], ["C", "2i", 0.1673, 0.6937, 0.4166], ["C", "2i", 0.2379, 0.6863, 0.0211], ["C", "2i", 0.3135, 0.0491, 0.8031], ["C", "2i", 0.3537, 0.8121, 0.0566], ["C", "2i", 0.4011, 0.1378, 0.5761], ["C", "2i", 0.4371, 0.1767, 0.468], ["C", "2i", 0.4249, 0.9184, 0.724], ["C", "2i", 0.4623, 0.9593, 0.6123], ["C", "2i", 0.4942, 0.2538, 0.2384], ["H", "2i", -0.0054, 0.5288, 0.7326], ["H", "2i", 0.0631, 0.1053, 0.2366], ["H", "2i", 0.0921, 0.5025, 0.9181], ["H", "2i", 0.134, 0.3219, 0.0885], ["H", "2i", 0.1394, 0.8725, 0.2837], ["H", "2i", 0.1312, 0.6644, 0.0904], ["H", "2i", 0.1329, 0.0343, 0.0519], ["H", "2i", 0.1788, 0.5371, 0.5621], ["H", "2i", 0.2391, 0.5805, 0.3616], ["H", "2i", 0.2423, 0.5602, 0.74], ["H", "2i", 0.3473, 0.5588, -0.0046], ["H", "2i", 0.3247, 0.2425, 0.6365], ["H", "2i", 0.3907, 0.3128, 0.4417], ["H", "2i", 0.447, 0.7476, 0.1201], ["H", "2i", 0.458, 0.8397, 0.9875], ["O", "2i", 0.1283, 0.7573, 0.9306], ["O", "2i", 0.2235, 0.9743, 0.1048], ["N", "2i", 0.0164, 0.7912, 0.7123], ["N", "2i", 0.2223, 0.16, 0.8663], ["N", "2i", 0.4228, 0.3973, 0.2107]], "relaxed_in": "r²SCAN+rVV10", "starting_structure": "a measured one from the Crystallography Open Database"}, "ground_state": {"method": "r²SCAN+rVV10", "program": "dft", "energy_above_hull_meV_per_atom": 257, "magnetic_order": "none"}, "notes_on_the_results": {"notes": ["Every transition is moved up by 0.21 eV, which makes the least direct gap 0.54 eV, as in HSE06. The band gap in HSE06 is 0.45 eV, and without phonons nothing is absorbed between the two.", "The transition across r²SCAN+rVV10's least direct gap, at the zone-boundary point k = (0, 0.5, 0), is weak: its Kane energy 2|p|²/m is 0.05 eV, as a mean over polarisations. The first transition at that point whose mean Kane energy is 1 eV or more lies 1.24 eV higher. But absorption is strong just above that gap, so the transition across the least direct gap doesn't describe the edge.", "Some polarisation reaches 1 per μm at 0.54 eV, and each has done so by 1.68 eV. But they don't all reach it at once until 2.34 eV.", "Up to 8 eV, the mean ε₂, smoothed by 0.1 eV, has 8 peaks, of which the lowest in energy and the most prominent are 6.7 at 0.6 eV, 8.4 at 1.8 eV, 3.3 at 3.1 eV and 3.4 at 5.7 eV.", "Light of 589 nm lies above the direct gap, so the index there is the real part of a complex one, which we haven't tested and which can change fast with the wavelength. The mean index rises by 0.4975 from 656 to 486 nm, for an Abbe number of 0.4, which doesn't count, since the crystal absorbs at or near those wavelengths.", "The mean indices, the absorption, its onsets and the efficiency are from n and k averaged over the three principal polarisations, whose permittivities are the eigenvalues of the complex tensor. The electronic permittivity is the mean of those eigenvalues in the static limit, and so needn't be the mean index squared. At 589 nm the three polarisations have indices of 0.30, 1.25 and 2.07, and coefficients 4πk/λ of 38, 0.85 and 0.20 per μm. The onsets that are given for single polarisations are for linear ones, which needn't be these. Where the polarisations differ much, a real film or powder can be far from their mean, depending on its grains' size and orientation. For the first polarisation, ε₁ is negative, and a flat face would reflect 75% of the light, so the coefficient says how fast light dies away inside the crystal, and not how much of a beam is absorbed. Strong transitions at lower photon energies push at least one polarisation's ε₁ near or below zero there. Local fields and those transitions' lifetimes would move and weaken that resonance, so the values at this wavelength are only rough.", "Sunlight (AM1.5G) offers 66.8 mA/cm² above the band gap of 0.45 eV, of which a film 500 nm thick on a mirror, with no reflection at its front, absorbs 38.2 by direct transitions. With only the radiative loss of a perfect absorber with that gap, a film's efficiency would be 6.6%.", "At photon energies where a polarisation has a negative ε₁ and an ε₂ under 0.05, it reflects light and hardly absorbs it, so its k counts as zero in the absorption, the onsets and the efficiency. That holds for a uniform film, and for these smeared lines, which have no far tails. Lines with tails could absorb much of that light, and so could a film of very fine grains, unless all three ε₁ are negative. Counting that k would raise the efficiency from 6.6 to 8.2%. Part of the solar current comes from photon energies at which a polarisation has a negative ε₁, and a flat face would reflect over 90% of its light. Leaving those k out would lower the efficiency from 6.6 to 5.8%.", "The remaining notes are on the crystal's structure and ground state.", "Its volume ends 5% smaller than in the measured structure from which it began. The calculation leaves out thermal and zero-point expansion.", "In r²SCAN+rVV10, a gap as narrow as this crystal's is often half the real one, or less."]}, "run_times": {"this_property": ["HSE06 single point with band energies, 2 runs (70 atoms, 18 k-points): 56 s (bands at 6 k-points) and 60 s (bands at 7 k-points) on 32 vCPUs (Intel Xeon).", "r²SCAN+rVV10 single point with independent-particle optics (70 atoms, 60 k-points, 30-point k-mesh for the optics, 260 bands, k·p interpolation between the k-points): 1.7 min on 16 vCPUs (Intel Xeon).", "r²SCAN+rVV10 single point with independent-particle optics (70 atoms, 60 k-points, 1 k-point for the optics, 77 empty bands): 76 s on 16 vCPUs (Intel Xeon).", "Together these used 1.8 vCPU-hours."]}}